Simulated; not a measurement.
{"what": "Decomposition of WOCl3 in the gas", "formula": "WOCl3", "about": "The first step by which one uncharged molecule falls into two, in the gas, which competes with atomic layer deposition. Routes of several steps, chains of radicals, reactions between molecules and those on surfaces weren't searched, and any of them can be far faster. The molecule is a precursor, a co-reactant or a possible by-product of a cycle that deposits a conductor, and may never have been made. Formulas show which atoms are joined, and no multiple bonds.", "method": {"program": "The DFT code, in Gaussian basis sets, with all electrons and scalar relativity (X2C), but for the values that are marked as in plane waves.", "search": "The learned potential OrbMol-v2 searched each species' shapes, conformers and spins. It also ranked the breaking of every bond outside a ring, and the usual eliminations, in which an atom or group moves through a ring of up to six to another that then leaves. It sought the saddles of up to six with low products. DFT followed the loss of each ligand from a metal, and what the potential found likeliest of the rest. Retro-ene steps, those that break two bonds of a ring, and most within one alkyl group weren't searched.", "structures": "The lowest few forms of each low spin, and the saddles, were relaxed in PBE0-D3(BJ), which also gave the harmonic vibrations. That used x2c-TZVPPall on C and H, and the energies' basis on other atoms.", "energies": "Single points on those structures, each with a search for lower electronic states, in x2c-TZVPPall (quadruple zeta from K on) with added diffuse functions, and with no counterpoise correction. Open shells are unrestricted, and so is a singlet where that lowers it. Each species has the spin that is lowest in ωB97M-V, which is the main method, and a saddle has the molecule's. ωB97M(2) is a double hybrid, which can fail badly for a partly filled d shell.", "CCSD(T)": "On restricted Hartree–Fock orbitals, in x2c-TZVPPall, plus MP2's change on going to x2c-QZVPPall with added diffuse functions. Hf to Hg instead have cc-pwCVTZ-PP and cc-pwCVQZ-PP, with core potentials. The valence is correlated, with any shells just under it. It isn't extrapolated to a complete basis.", "plane_waves": "Four functionals that are used on metals' surfaces are shown for comparison, and enter no rate. They are PAW single points on the same structures and spins, with 10 Å or more between periodic images, and cutoffs centred on 510 or 570 eV. RPBE has no dispersion, and optB88-vdW is close kin to rev-vdW-DF2, so their agreement shows little.", "thermal_terms": "An ideal gas of rigid rotors with unscaled harmonic vibrations, in one conformer. The entropy of modes under about 100 cm⁻¹ is damped by Grimme's formula. All the methods share these terms, and the spin–orbit shift.", "charges_and_bond_orders": "Intrinsic charges come from the DFT code's own form of intrinsic atomic orbitals, and bond orders are Wiberg–Mayer indices in similar orbitals.", "rates": "A channel with a saddle has transition-state theory's rate, with no tunnelling. One without is a rough ceiling, as no path was calculated: the equilibrium constant, times the rate at which its products would rejoin at every collision of hard spheres 5 Å across. That ceiling and kT/h cap every channel. A barrier to rejoining, a change of spin or the need to line up can make the real rate lower by powers of ten. Each is then slowed to 100 Pa of N2 by Lindemann and Hinshelwood's formula, with strong collisions and harmonic states. They're forward rates alone, and an error of 10 kJ/mol changes one 8-fold at 300 °C. The shared entropies' error can be tenfold too, and isn't in the spread."}, "check_against_measurements": "On 30 measured transition metals' bond enthalpies (nearly all to F, Cl or methyl, and none of them to Zr or Hf), ωB97M-V is off by a mean of 18 kJ/mol (4.8%), and passes the marks that were set beforehand. Against 5 measured rates of silanes' and aluminium alkyls' eliminations at high pressure, the rates were off by a mean factor of 18.1 in ωB97M-V, 19.8 in PBE0-D3(BJ) and 86.0 in r²SCAN-D4. As free-energy barriers, in ωB97M-V, 8 differences between them of over 0.2 eV (0.68 on average) were 29% off, and 100% had the right sign. So ωB97M-V missed our pass mark (tenfold, with differences under 50% off and 85% right in sign). No transition metal's rate was checked, nor the slowing at low pressure.", "searched": {"starts_of_the_molecule": 20, "channels_ranked_by_the_learned_potential": 3, "saddles_sought": 0, "saddles_that_it_found": 0}, "doubts": ["Some of these results are doubtful; see the notes after them."], "channels": [{"reaction": "WOCl3 → WOCl2 + Cl", "how": "a ligand leaves the metal", "products_less_the_molecule": {"enthalpy_at_298_K_kJ_per_mol": {"ωB97M-V": 358.9, "PBE0-D3(BJ)": 363.1, "r²SCAN-D4": 376.7, "ωB97M(2)": 365.4, "CCSD(T)": 355.0}, "agreement": "They agree on its sign, and span 22 kJ/mol, or 6% of ωB97M-V's.", "the_same_in_plane_waves": {"rev-vdW-DF2": 382.9, "r²SCAN+rVV10": 378.7, "optB88-vdW": 378.2, "RPBE": 347.8}, "spin–orbit_shift_within_those_kJ_per_mol (self-consistent two-component PBE0's)": -5.4, "PBE0-D3(BJ)_entropy_at_298_K_and_1_bar_J_per_mol_K": 128}, "ceiling_on_the_forward_rate_at_300_°C": {"log10_per_s_in_100_Pa_of_N2": {"ωB97M-V": -16.7, "PBE0-D3(BJ)": -17.0, "r²SCAN-D4": -18.2, "ωB97M(2)": -17.2, "CCSD(T)": -16.3}, "in_ωB97M-V": {"at_high_pressure": {"log10_per_s": -16.1, "Arrhenius_energy_kJ_per_mol": 359, "log10_of_the_prefactor_per_s": 16.6}, "log10_of_the_share_of_10_Pa_of_this_reactant_that_this_step_alone_would_split_at_equilibrium": -11.0}}}, {"reaction": "WOCl3 → WCl3 + O", "how": "a ligand leaves the metal", "products_less_the_molecule": {"enthalpy_at_298_K_kJ_per_mol": {"ωB97M-V": 653.4, "PBE0-D3(BJ)": 651.1, "r²SCAN-D4": 689.9, "ωB97M(2)": 691.4, "CCSD(T)": 675.5}, "agreement": "They agree on its sign, and span 40 kJ/mol, or 6% of ωB97M-V's.", "the_same_in_plane_waves": {"rev-vdW-DF2": 735.7, "r²SCAN+rVV10": 692.0, "optB88-vdW": 725.5, "RPBE": 681.9}, "spin–orbit_shift_within_those_kJ_per_mol (self-consistent two-component PBE0's)": -1.0, "PBE0-D3(BJ)_entropy_at_298_K_and_1_bar_J_per_mol_K": 130}, "ceiling_on_the_forward_rate_at_300_°C": {"log10_per_s_in_100_Pa_of_N2": {"ωB97M-V": -42.7, "PBE0-D3(BJ)": -42.5, "r²SCAN-D4": -46.1, "ωB97M(2)": -46.2, "CCSD(T)": -44.8}, "in_ωB97M-V": {"at_high_pressure": {"log10_per_s": -42.7, "Arrhenius_energy_kJ_per_mol": 652, "log10_of_the_prefactor_per_s": 16.7}, "log10_of_the_share_of_10_Pa_of_this_reactant_that_this_step_alone_would_split_at_equilibrium": -24.3}}}], "these_channels_together": {"conditions": "10 Pa of the vapour in 100 Pa of N2. In ωB97M-V at 300 °C the fastest is WOCl3 → WOCl2 + Cl, which has only a ceiling. It's for single molecules, with no oligomer counted.", "fastest_of_them_at_300_°C": "the same in every method", "log10_of_the_ceiling_on_the_forward_rate_per_s": {"100 °C": {"ωB97M-V": -33.7, "PBE0-D3(BJ)": -34.3, "r²SCAN-D4": -36.2, "ωB97M(2)": -34.6, "CCSD(T)": -33.2}, "200 °C": {"ωB97M-V": -23.3, "PBE0-D3(BJ)": -23.7, "r²SCAN-D4": -25.2, "ωB97M(2)": -24.0, "CCSD(T)": -22.9}, "300 °C": {"ωB97M-V": -16.7, "PBE0-D3(BJ)": -17.0, "r²SCAN-D4": -18.2, "ωB97M(2)": -17.2, "CCSD(T)": -16.3}, "400 °C": {"ωB97M-V": -12.1, "PBE0-D3(BJ)": -12.4, "r²SCAN-D4": -13.4, "ωB97M(2)": -12.6, "CCSD(T)": -11.9}}, "spread_across_methods_in_powers_of_ten": {"100 °C": 3.0, "200 °C": 2.3, "300 °C": 1.8, "400 °C": 1.5}, "°C_at_which_the_ceiling_on_the_forward_rate_reaches_0.01_per_s": {"ωB97M-V": "over 800", "PBE0-D3(BJ)": "over 800", "r²SCAN-D4": "over 800", "ωB97M(2)": "over 800", "CCSD(T)": "over 800"}, "°C_at_which_WOCl3 → WOCl2 + Cl_alone_would_split_1%_of_10_Pa_of_its_reactant_at_equilibrium": {"ωB97M-V": "over 800", "PBE0-D3(BJ)": "over 800", "r²SCAN-D4": "over 800", "ωB97M(2)": "over 800", "CCSD(T)": "over 800"}}, "species": [{"species": "WOCl3", "spin_in_ωB97M-V": "doublet", "spins_relaxed_in_DFT": ["doublet"], "in_PBE0-D3(BJ)": {"ligands": [{"ligand": "Cl", "count": 3, "distances_Å": {"W–Cl": [2.253]}, "summed_bond_order": 0.97, "intrinsic_charge_e": -0.3}, {"ligand": "O", "count": 1, "distances_Å": {"W–O": [1.671]}, "summed_bond_order": 1.97, "intrinsic_charge_e": -0.48}], "centre's_charge_e": {"intrinsic": 1.4, "Bader": 2.34}, "dipole_moment_D": 1.32, "highest_filled_level_eV": -6.5, "orbital_gap_eV": 2.83, "zero_point_energy_kJ_per_mol": 17.6, "entropy_at_298_K_J_per_mol_K": 380, "atoms_Å": "W 0.000 0.000 0.000; Cl 0.314 -0.242 2.218; Cl 1.978 0.983 -0.446; Cl -1.750 1.319 -0.487; O 0.022 -1.522 -0.688"}}, {"species": "WOCl2", "spin_in_ωB97M-V": "triplet", "spins_relaxed_in_DFT": ["singlet", "triplet"], "other_low_spins'_electronic_energies_over_it_kJ_per_mol": {"broken-symmetry singlet": {"ωB97M-V": 3.5, "PBE0-D3(BJ)": 13.2, "r²SCAN-D4": 1.9, "ωB97M(2)": 2.5}}, "in_PBE0-D3(BJ)": {"ligands": [{"ligand": "Cl", "count": 2, "distances_Å": {"W–Cl": [2.263]}, "summed_bond_order": 0.88, "intrinsic_charge_e": -0.38}, {"ligand": "O", "count": 1, "distances_Å": {"W–O": [1.67]}, "summed_bond_order": 2.04, "intrinsic_charge_e": -0.49}], "centre's_charge_e": {"intrinsic": 1.24, "Bader": 1.99}, "atoms_Å": "W 0.000 0.000 0.000; Cl 0.480 1.048 1.947; Cl -2.112 -0.182 -0.791; O 1.251 -0.664 -0.885"}}, {"species": "Cl", "spin_in_ωB97M-V": "doublet"}, {"species": "WCl3", "spin_in_ωB97M-V": "quartet", "spins_relaxed_in_DFT": ["doublet", "quartet"], "other_low_spins'_electronic_energies_over_it_kJ_per_mol": {"broken-symmetry doublet": {"ωB97M-V": 47.3, "PBE0-D3(BJ)": 56.1, "r²SCAN-D4": 40.6, "ωB97M(2)": 50.1}}, "in_PBE0-D3(BJ)": {"ligands": [{"ligand": "Cl", "count": 3, "distances_Å": {"W–Cl": [2.238]}, "summed_bond_order": 1.0, "intrinsic_charge_e": -0.32}], "centre's_charge_e": {"intrinsic": 0.95, "Bader": 1.61}, "atoms_Å": "W 0.000 0.000 0.000; Cl 0.427 1.084 1.910; Cl -1.957 0.301 -1.043; Cl 1.529 -1.385 -0.867"}}, {"species": "O", "spin_in_ωB97M-V": "triplet", "other_low_spins'_electronic_energies_over_it_kJ_per_mol": {"broken-symmetry singlet": {"ωB97M-V": 85.8, "PBE0-D3(BJ)": 72.3, "r²SCAN-D4": 61.5, "ωB97M(2)": 87.5}}}], "relaxed_again_in_plane_waves": {"method": "From the same search, relaxed in rev-vdW-DF2 with the spin held, and with vibrations by finite differences. Its entropy is harmonic, at 1 bar, with softer modes raised to 50 cm⁻¹.", "species": [{"species": "WOCl3", "in_rev-vdW-DF2": {"spin": "doublet", "entropy_at_298_K_J_per_mol_K": 387, "wavenumbers_cm⁻¹_(imaginary_as_negative)": "80 88 122 125 220 390 390 408 1007"}}]}, "notes_on_the_results": {"doubts": ["In ωB97M-V the broken-symmetry singlet of WOCl2 is only 4 kJ/mol higher, which is too little to be sure of its spin."]}, "run_times": ["search over shapes, conformers and spins, with the learned potential OrbMol-v2, 3 runs (4 to 5 atoms): 23 to 26 s each on 4 vCPUs (AMD EPYC, Intel Xeon).", "rev-vdW-DF2 relaxations and vibrations in plane waves, in the DFT code (5 atoms): 1,395 s on 8 vCPUs (AMD EPYC).", "single points in four functionals in plane waves, in the DFT code, 6 runs (1 to 5 atoms): 57 to 276 s each on 8 vCPUs (AMD EPYC).", "PBE0-D3(BJ) relaxations and vibrations, in the DFT code, 5 runs (1 to 5 atoms): 5 to 3,677 s each on 4 vCPUs (AMD EPYC).", "single points in four functionals, with PBE0's charges and bond orders, in the DFT code, 8 runs (1 to 5 atoms): 4 to 395 s each on 4 vCPUs (AMD EPYC).", "survey of the ways to fall apart, with the learned potential OrbMol-v2 (5 atoms): 20 s on 4 vCPUs (AMD EPYC).", "PBE0 single points without and with spin–orbit coupling, in the DFT code, 5 runs (1 to 5 atoms): 3 to 76 s each on 4 vCPUs (AMD EPYC).", "CCSD(T) in a triple-zeta basis, and MP2 in a quadruple-zeta one, in the DFT code (5 atoms): 293 s on 16 vCPUs (AMD EPYC).", "CCSD(T) in a triple-zeta basis, and MP2 in a quadruple-zeta one, in the DFT code, 2 runs (4 atoms): 140 to 230 s each on 8 vCPUs (AMD EPYC).", "CCSD(T) in a triple-zeta basis, and MP2 in a quadruple-zeta one, in the DFT code, 2 runs (1 atoms): 3 s each on 4 vCPUs (AMD EPYC)."]}